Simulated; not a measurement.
{"formula": "La5Ir4Sn10", "space_group": "P4/mbm", "property": "relaxed structure and formation energy", "method": {"name": "r²SCAN", "program": "dft", "known_error": "On alloys and other crystals with few anions or none in our tests, it missed measured formation enthalpies by 0.05 eV per atom and volumes by 1.5% on average. Its competing phases and elements may have used any of our builds. Put on one zero, their energies agreed within 0.13 meV per atom in nine of ten, but about one magnetic run in fifty ended in another state."}, "notes": ["A learned potential took the relaxation's first steps, and DFT finished it. No distortion of lower symmetry was looked for, except any that an order of spins or orbitals brings, so the crystal may be unstable against one.", "The values with spin–orbit coupling rest on a further run, with no atom moved. All the others leave it out.", "The hull is built from a list of measured and predicted phases of these elements, in the same method. Most of those were relaxed by a learned potential and then loosely by DFT, which in a few left the potential's cell as it was.", "In our tests the cohesive energies of 22 transition metals missed by 0.4 eV per atom on average, and a compound carries its elements' errors in proportion.", "The states at the Fermi level are averaged over about 0.1 eV.", "A label such as La1 counts that element's sites, in the structure's order.", "The formation energy is relative to double hcp La, fcc Ir and grey Sn.", "Our list of phases has no other structure of this formula, so none was compared.", "r²SCAN puts grey tin, the reference for Sn, about 0.1 eV per atom too far below white tin, the metal (against the real difference in Mehl et al., arXiv:2010.07168). So a metal's formation energy can be about 0.1 eV too high for each Sn atom, as our fit to measured intermetallics also finds, with a wide scatter. That changes its energy above the hull only where elemental Sn is a competing phase."], "values": {"formation_energy_eV_per_atom": -0.768, "energy_above_hull_meV_per_atom": 12, "cohesive_energy_eV_per_atom": 5.02, "band_gap_eV": 0.0, "states_at_fermi_level_per_eV_per_atom": 0.46, "unenhanced_sommerfeld_coefficient_mJ_per_K2_per_mol_of_atoms": 1.08, "density_g_per_cm3": 9.26, "volume_Å3_per_atom": 25.03, "magnetic_order": "none", "formation_energy_with_spin_orbit_eV_per_atom": -0.764, "band_gap_with_spin_orbit_eV": 0.0, "states_at_fermi_level_with_spin_orbit_per_eV_per_atom": 0.47, "dimensions_of_bonding": 3, "is_polar": false, "nearest_neighbours_Å": {"Ir–Sn": 2.65, "La–Sn": 3.19}, "neighbours": {"La1": "12 Sn (8 at 3.31 and 4 at 3.57 Å) and 4 Ir at 3.50 Å", "La2": "10 Sn (4 at 3.54, 2 at 3.58 and 4 at 3.64 Å), 4 Ir at 3.68 Å and 3 La (2 at 4.20 and 1 at 4.26 Å)", "La3": "8 Sn (2 at 3.19, 2 at 3.36 and 4 at 3.37 Å), 4 Ir at 3.36 Å and 3 La (2 at 4.20 and 1 at 4.26 Å)", "Ir": "5 Sn at 2.65 to 2.75 Å and 5 La (2 at 3.36, 1 at 3.50 and 2 at 3.68 Å)", "Sn1": "2 Ir at 2.69 Å, 1 Sn at 2.83 Å and 6 La (2 at 3.19 and 4 at 3.54 Å)", "Sn2": "2 Ir at 2.67 and 2.75 Å, 5 Sn (1 at 2.95, 2 at 3.28 and 2 at 3.66 Å) and 5 La (2 at 3.37, 1 at 3.57 and 2 at 3.64 Å)", "Sn3": "2 Ir at 2.65 Å (126° apart), 4 Sn (2 at 3.28 and 2 at 3.29 Å) and 4 La (2 at 3.31, 1 at 3.36 and 1 at 3.58 Å)"}, "lowest_mixture_of_other_formulas": [{"formula": "LaIrSn2", "space_group": "Cmcm", "share_of_atoms": 0.632, "formation_energy_eV_per_atom": -0.779, "structure_is_by_analogy": true}, {"formula": "La2IrSn4", "space_group": "Pnma", "share_of_atoms": 0.368, "formation_energy_eV_per_atom": -0.782, "structure_is_by_analogy": true}], "energy_above_that_mixture_meV_per_atom": 12}, "structure": {"cell": {"a": 14.196, "c": 4.719}, "sites": [["La", "2a", 0, 0, 0], ["La", "4h", 0.1109, 0.6109, 0.5], ["La", "4h", 0.3229, 0.8229, 0.5], ["Ir", "8i", 0.0272, 0.2453, 0], ["Sn", "4g", 0.4295, 0.9295, 0], ["Sn", "8i", 0.1546, 0.8015, 0], ["Sn", "8j", 0.0018, 0.1636, 0.5]], "relaxed_in": "r²SCAN", "before_relaxation": {"source": "a calculated one from the Materials Project", "space_group": "P4/mbm", "cell": {"a": 14.262, "c": 4.738}, "sites": [["La", "2a", 0, 0, 0], ["La", "4h", 0.1124, 0.6124, 0.5], ["La", "4h", 0.3236, 0.8236, 0.5], ["Ir", "8i", 0.0277, 0.2463, 0], ["Sn", "4g", 0.4307, 0.9307, 0], ["Sn", "8i", 0.1546, 0.802, 0], ["Sn", "8j", 0.005, 0.1638, 0.5]]}}, "notes_on_the_results": {"notes": ["The relaxed crystal is itself among the listed phases, one from the Materials Project, and the Materials Project or the COD lists a sample in its space group.", "No lower state came from starting with parallel or opposed spins."]}, "run_times": {"relaxation_and_ground_state": ["The learned potential PET-MAD, first guess at the structure, which DFT may not use (38 atoms): 11 s on 4 vCPUs (AMD EPYC).", "r²SCAN single point (38 atoms, 12 k-points, spin-polarised): 73 s on 4 vCPUs (AMD EPYC).", "r²SCAN single point, 10 runs: from 15 s (38 atoms, 32 k-points, light settings) to 43 s (76 atoms, 16 k-points, spin-polarised, light settings) on 16 vCPUs (AMD EPYC), summing to 5.4 min.", "r²SCAN relaxation (38 atoms, 40 k-points, 6 steps): 35 s on 16 vCPUs (AMD EPYC).", "r²SCAN single point with band energies (38 atoms, 81 k-points, bands at 45 k-points): 57 s on 16 vCPUs (AMD EPYC).", "r²SCAN single point with density of states (38 atoms, 20 k-points, 160-point k-mesh for the density of states): 36 s on 16 vCPUs (AMD EPYC).", "r²SCAN+SOC single point with density of states (38 atoms, 20 k-points, 160-point k-mesh for the density of states): 2.6 min on 16 vCPUs (AMD EPYC).", "Together these used 2.8 vCPU-hours."]}}